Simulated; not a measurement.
{"material": "monolayer ZrNCl on Co(0001)", "family": "contacts to monolayer semiconductors", "design": {"channel": "ZrNCl", "contact": "Co", "face": null}, "system": "monolayer ZrNCl on Co(0001)", "channel": "ZrNCl", "contact": "Co", "contact_structure": "hcp", "contact_face": "(0001)", "method": "One unstrained sheet on a slab of the contact, relaxed in r²SCAN+rVV10 by our DFT code, with 0.1 eV of Gaussian smearing, from a structure that the learned potential PET-MAD had chosen and relaxed. The free sheet's HSE06 band edges, with spin–orbit shifts from r²SCAN in VASP, are placed by the electrostatic potential at the sheet's innermost atoms. The values are the cells' weighted mean.", "check_against_measurements": {"summary": "Against published spectra of 18 monolayers on clean conductors (such as those of Bruix et al.), hole barriers were 0.20 eV off (root mean square, and 0.64 at worst), and the change from one channel to another 0.13 eV off, while three monolayer transistors' electron barriers (Xing et al. and Liu et al.) were 0.16 to 0.63 eV under the calculated ones. The change from one contact to another is much less sure: in those spectra it was 0.23 eV off, no better than predicting no change (0.20), and in devices, mostly of thicker flakes that were calculated as one sheet, it was 0.34 eV off against 0.42, a gain that rests on one laboratory's series, with only 5 of 14 large calculated changes measured at half their size or more. One more measured contact gave no result, as its relaxation didn't settle. A later comparison, with one spectrum each of MoSSe, WSSe, PtTe₂, phosphorene, arsenene and PbI₂ (such as that of Sakano et al.), was worse: their hole barriers were 0.38 eV off (0.73 for phosphorene), and a change of channel 0.41 eV, against 0.73 for predicting none. Beyond those, only the dichalcogenides of Mo and W, PtSe₂, InSe and GaSe were compared. The other properties, the metallic compounds and most of the other contacts weren't.", "properties": {"electron barrier": {"bar": "missed, with an error of 0.23 eV in a change of contact in spectra, against 0.20 for predicting no change, though it met the bar in devices and, over all the spectra, for a change of channel", "least_change_taken_as_resolved": "0.45 eV"}, "hole barrier": {"bar": "missed, with an error of 0.23 eV in a change of contact in spectra, against 0.20 for predicting no change, though it met the bar in devices and, over all the spectra, for a change of channel", "least_change_taken_as_resolved": "0.45 eV"}}, "failed": {"a barrier's change between two contacts, against spectra": "an error in a change of 0.23 eV, against a bar of 0.40 and 0.20 for predicting no change, though it beat that against devices"}}, "limits": "This is an ideal, clean and static contact to an undoped sheet, unlike a metal that is evaporated straight onto one. The free sheet's edges are moved rigidly, which leaves out the contact's screening of the gap and the mixing of their states. Barriers read from transistors can be far lower. Only pure Fe, Co and Ni have spin, and no charge density wave is looked for, though a contact's free top layer can relax into one. The sheet can shift one thin slab's work function by up to about 0.3 eV.", "definitions": "The electron barrier is the sheet's conduction edge less the Fermi level, and the hole barrier the Fermi level less its valence edge. The spacing is between the two facing planes of atoms. The work of separation parts the two without letting either relax.", "free_sheet": {"structure": "β", "lattice_A": [3.604, 3.604], "ionisation_energy_eV": 7.379, "electron_affinity_eV": 4.498}, "values": {"electron_barrier_eV": 0.279, "hole_barrier_eV": 2.602, "work_function_of_slab_underside_eV": 5.222, "vacuum_level_change_on_adding_sheet_eV": -0.428, "rigid_work_of_separation_J_per_m2": 0.338, "spacing_between_outer_planes_A": 3.292}, "cells": [{"contact_thickness": "5 planes", "contact_strains": [-0.0249, -0.0249], "area_A2": 44.99, "weight": 0.5, "values": {"electron_barrier_eV": 0.285, "hole_barrier_eV": 2.597, "work_function_of_slab_underside_eV": 5.216, "vacuum_level_change_on_adding_sheet_eV": -0.42, "rigid_work_of_separation_J_per_m2": 0.334, "spacing_between_outer_planes_A": 3.318}, "largest_force_eV_per_A": 0.013, "structure_from_learned_potential": {"cell_A": [[7.207, 0.0, 0.0], [-3.604, 6.242, 0.0], [0.0, 0.0, 31.095]], "symbols": ["Zr", "Zr", "N", "N", "Cl", "Cl", "Zr", "Zr", "N", "N", "Cl", "Cl", "Zr", "Zr", "N", "N", "Cl", "Cl", "Zr", "Zr", "N", "N", "Cl", "Cl", "Co", "Co", "Co", "Co", "Co", "Co", "Co", "Co", "Co", "Co", "Co", "Co", "Co", "Co", "Co", "Co", "Co", "Co", "Co", "Co", "Co", "Co", "Co", "Co", "Co", "Co", "Co", "Co", "Co", "Co", "Co", "Co", "Co", "Co", "Co", "Co", "Co", "Co", "Co", "Co", "Co", "Co", "Co", "Co", "Co"], "positions_A": [[0.551, 5.838, 22.293], [2.351, 6.878, 19.679], [0.552, 5.838, 20.106], [2.352, 6.877, 21.833], [0.547, 7.917, 24.094], [0.539, 7.925, 17.824], [-1.251, 8.959, 22.293], [0.548, 9.998, 19.68], [-1.252, 8.958, 20.111], [0.551, 9.998, 21.834], [-1.255, 11.038, 24.094], [-1.252, 11.028, 17.824], [4.154, 5.838, 22.293], [5.954, 6.879, 19.68], [4.152, 5.838, 20.108], [5.956, 6.876, 21.833], [4.151, 7.917, 24.094], [4.162, 7.924, 17.828], [2.352, 8.959, 22.293], [4.154, 9.998, 19.68], [2.352, 8.956, 20.108], [4.153, 9.998, 21.833], [2.349, 11.038, 24.094], [2.351, 11.039, 17.842], [4.81, -0.001, 14.766], [3.61, 2.078, 14.79], [2.406, -0.001, 14.767], [2.406, 4.163, 14.792], [1.203, 2.078, 14.787], [0.004, -0.001, 14.766], [0.004, 4.159, 14.768], [6.01, 2.079, 14.766], [4.809, 4.16, 14.77], [0.0, 5.548, 12.857], [2.402, 1.387, 12.857], [-2.402, 5.548, 12.857], [1.201, 3.468, 12.857], [0.0, 1.387, 12.857], [2.402, 5.548, 12.857], [-1.201, 3.468, 12.857], [4.805, 1.387, 12.857], [3.604, 3.468, 12.857], [4.805, 0.0, 10.887], [3.604, 2.081, 10.887], [2.402, 0.0, 10.887], [2.402, 4.161, 10.887], [1.201, 2.081, 10.887], [0.0, 0.0, 10.887], [0.0, 4.161, 10.887], [6.006, 2.081, 10.887], [4.805, 4.161, 10.887], [0.0, 5.548, 8.916], [2.402, 1.387, 8.916], [-2.402, 5.548, 8.916], [1.201, 3.468, 8.916], [0.0, 1.387, 8.916], [2.402, 5.548, 8.916], [-1.201, 3.468, 8.916], [4.805, 1.387, 8.916], [3.604, 3.468, 8.916], [4.805, 0.0, 7.0], [3.604, 2.081, 7.0], [2.402, 0.0, 7.0], [2.402, 4.161, 7.0], [1.201, 2.081, 7.0], [0.0, 0.0, 7.0], [0.0, 4.161, 7.0], [6.006, 2.081, 7.0], [4.805, 4.161, 7.0]]}, "structure_after_dft": {"cell_A": [[7.207, 0.0, 0.0], [-3.604, 6.242, 0.0], [0.0, 0.0, 31.095]], "symbols": ["Zr", "Zr", "N", "N", "Cl", "Cl", "Zr", "Zr", "N", "N", "Cl", "Cl", "Zr", "Zr", "N", "N", "Cl", "Cl", "Zr", "Zr", "N", "N", "Cl", "Cl", "Co", "Co", "Co", "Co", "Co", "Co", "Co", "Co", "Co", "Co", "Co", "Co", "Co", "Co", "Co", "Co", "Co", "Co", "Co", "Co", "Co", "Co", "Co", "Co", "Co", "Co", "Co", "Co", "Co", "Co", "Co", "Co", "Co", "Co", "Co", "Co", "Co", "Co", "Co", "Co", "Co", "Co", "Co", "Co", "Co"], "positions_A": [[0.542, 5.836, 22.549], [2.344, 6.876, 19.93], [0.543, 5.836, 20.379], [2.344, 6.876, 22.095], [0.543, 7.916, 24.353], [0.539, 7.918, 18.122], [-1.259, 8.957, 22.55], [0.542, 9.997, 19.93], [-1.26, 8.957, 20.381], [0.543, 9.997, 22.096], [-1.259, 11.038, 24.353], [-1.26, 11.034, 18.122], [4.146, 5.836, 22.549], [5.948, 6.876, 19.93], [4.145, 5.836, 20.379], [5.948, 6.876, 22.096], [4.146, 7.916, 24.353], [4.149, 7.918, 18.122], [2.344, 8.957, 22.549], [4.146, 9.997, 19.93], [2.344, 8.956, 20.379], [4.146, 9.997, 22.096], [2.344, 11.037, 24.353], [2.344, 11.037, 18.122], [4.806, 0.0, 14.797], [3.605, 2.08, 14.814], [2.402, -0.0, 14.8], [2.402, 4.162, 14.815], [1.2, 2.08, 14.812], [-0.0, 0.0, 14.797], [-0.0, 4.161, 14.8], [6.006, 2.08, 14.797], [4.806, 4.162, 14.802], [0.0, 5.548, 12.83], [2.402, 1.387, 12.83], [-2.402, 5.548, 12.83], [1.201, 3.468, 12.83], [0.0, 1.387, 12.83], [2.402, 5.548, 12.83], [-1.201, 3.468, 12.83], [4.805, 1.387, 12.83], [3.604, 3.468, 12.83], [4.805, 0.0, 10.763], [3.604, 2.081, 10.763], [2.402, 0.0, 10.763], [2.402, 4.161, 10.763], [1.201, 2.081, 10.763], [0.0, 0.0, 10.763], [0.0, 4.161, 10.763], [6.006, 2.081, 10.763], [4.805, 4.161, 10.763], [0.0, 5.548, 8.708], [2.402, 1.387, 8.708], [-2.402, 5.548, 8.708], [1.201, 3.468, 8.708], [0.0, 1.387, 8.708], [2.402, 5.548, 8.708], [-1.201, 3.468, 8.708], [4.805, 1.387, 8.708], [3.604, 3.468, 8.708], [4.805, 0.0, 6.718], [3.604, 2.081, 6.718], [2.402, 0.0, 6.718], [2.402, 4.161, 6.718], [1.201, 2.081, 6.718], [0.0, 0.0, 6.718], [0.0, 4.161, 6.718], [6.006, 2.081, 6.718], [4.805, 4.161, 6.718]]}}, {"contact_thickness": "6 planes", "contact_strains": [-0.0249, -0.0249], "area_A2": 44.99, "weight": 0.5, "values": {"electron_barrier_eV": 0.273, "hole_barrier_eV": 2.608, "work_function_of_slab_underside_eV": 5.227, "vacuum_level_change_on_adding_sheet_eV": -0.436, "rigid_work_of_separation_J_per_m2": 0.342, "spacing_between_outer_planes_A": 3.267}, "largest_force_eV_per_A": 0.019, "structure_from_learned_potential": {"cell_A": [[7.207, 0.0, 0.0], [-3.604, 6.242, 0.0], [0.0, 0.0, 33.053]], "symbols": ["Zr", "Zr", "N", "N", "Cl", "Cl", "Zr", "Zr", "N", "N", "Cl", "Cl", "Zr", "Zr", "N", "N", "Cl", "Cl", "Zr", "Zr", "N", "N", "Cl", "Cl", "Co", "Co", "Co", "Co", "Co", "Co", "Co", "Co", "Co", "Co", "Co", "Co", "Co", "Co", "Co", "Co", "Co", "Co", "Co", "Co", "Co", "Co", "Co", "Co", "Co", "Co", "Co", "Co", "Co", "Co", "Co", "Co", "Co", "Co", "Co", "Co", "Co", "Co", "Co", "Co", "Co", "Co", "Co", "Co", "Co", "Co", "Co", "Co", "Co", "Co", "Co", "Co", "Co", "Co"], "positions_A": [[0.552, 5.839, 24.252], [2.352, 6.879, 21.64], [0.553, 5.838, 22.068], [2.353, 6.878, 23.792], [0.548, 7.918, 26.053], [0.541, 7.925, 19.786], [-1.25, 8.96, 24.253], [0.55, 9.999, 21.64], [-1.25, 8.959, 22.07], [0.552, 9.999, 23.793], [-1.254, 11.039, 26.053], [-1.251, 11.03, 19.785], [4.155, 5.839, 24.253], [5.956, 6.879, 21.64], [4.153, 5.838, 22.068], [5.957, 6.877, 23.792], [4.152, 7.918, 26.053], [4.163, 7.924, 19.789], [2.354, 8.96, 24.253], [4.154, 9.999, 21.64], [2.353, 8.957, 22.068], [4.154, 9.999, 23.792], [2.35, 11.039, 26.054], [2.352, 11.04, 19.801], [4.809, -0.001, 16.728], [3.609, 2.077, 16.752], [2.405, -0.001, 16.729], [2.406, 4.162, 16.754], [1.202, 2.077, 16.749], [0.003, -0.001, 16.728], [0.003, 4.159, 16.73], [6.01, 2.079, 16.728], [4.808, 4.16, 16.732], [0.0, 5.548, 14.819], [2.402, 1.387, 14.819], [-2.402, 5.548, 14.819], [1.201, 3.468, 14.819], [0.0, 1.387, 14.819], [2.402, 5.548, 14.819], [-1.201, 3.468, 14.819], [4.805, 1.387, 14.819], [3.604, 3.468, 14.819], [4.805, 0.0, 12.848], [3.604, 2.081, 12.848], [2.402, 0.0, 12.848], [2.402, 4.161, 12.848], [1.201, 2.081, 12.848], [0.0, 0.0, 12.848], [0.0, 4.161, 12.848], [6.006, 2.081, 12.848], [4.805, 4.161, 12.848], [0.0, 5.548, 10.886], [2.402, 1.387, 10.886], [-2.402, 5.548, 10.886], [1.201, 3.468, 10.886], [0.0, 1.387, 10.886], [2.402, 5.548, 10.886], [-1.201, 3.468, 10.886], [4.805, 1.387, 10.886], [3.604, 3.468, 10.886], [4.805, 0.0, 8.916], [3.604, 2.081, 8.916], [2.402, 0.0, 8.916], [2.402, 4.161, 8.916], [1.201, 2.081, 8.916], [0.0, 0.0, 8.916], [0.0, 4.161, 8.916], [6.006, 2.081, 8.916], [4.805, 4.161, 8.916], [0.0, 5.548, 7.0], [2.402, 1.387, 7.0], [-2.402, 5.548, 7.0], [1.201, 3.468, 7.0], [0.0, 1.387, 7.0], [2.402, 5.548, 7.0], [-1.201, 3.468, 7.0], [4.805, 1.387, 7.0], [3.604, 3.468, 7.0]]}, "structure_after_dft": {"cell_A": [[7.207, 0.0, 0.0], [-3.604, 6.242, 0.0], [0.0, 0.0, 33.053]], "symbols": ["Zr", "Zr", "N", "N", "Cl", "Cl", "Zr", "Zr", "N", "N", "Cl", "Cl", "Zr", "Zr", "N", "N", "Cl", "Cl", "Zr", "Zr", "N", "N", "Cl", "Cl", "Co", "Co", "Co", "Co", "Co", "Co", "Co", "Co", "Co", "Co", "Co", "Co", "Co", "Co", "Co", "Co", "Co", "Co", "Co", "Co", "Co", "Co", "Co", "Co", "Co", "Co", "Co", "Co", "Co", "Co", "Co", "Co", "Co", "Co", "Co", "Co", "Co", "Co", "Co", "Co", "Co", "Co", "Co", "Co", "Co", "Co", "Co", "Co", "Co", "Co", "Co", "Co", "Co", "Co"], "positions_A": [[0.542, 5.837, 24.505], [2.344, 6.877, 21.887], [0.543, 5.837, 22.335], [2.344, 6.877, 24.052], [0.542, 7.917, 26.31], [0.54, 7.919, 20.074], [-1.26, 8.958, 24.506], [0.542, 9.998, 21.887], [-1.26, 8.958, 22.336], [0.542, 9.998, 24.052], [-1.26, 11.038, 26.31], [-1.259, 11.035, 20.074], [4.146, 5.837, 24.505], [5.948, 6.877, 21.887], [4.145, 5.837, 22.335], [5.948, 6.877, 24.052], [4.146, 7.917, 26.31], [4.149, 7.919, 20.075], [2.344, 8.958, 24.505], [4.146, 9.998, 21.887], [2.344, 8.957, 22.335], [4.146, 9.998, 24.052], [2.344, 11.038, 26.31], [2.344, 11.038, 20.076], [4.805, 0.0, 16.801], [3.605, 2.079, 16.818], [2.402, -0.001, 16.804], [2.402, 4.163, 16.819], [1.2, 2.08, 16.816], [-0.001, 0.0, 16.801], [-0.001, 4.161, 16.805], [6.006, 2.08, 16.801], [4.806, 4.162, 16.806], [0.0, 5.548, 14.856], [2.402, 1.387, 14.856], [-2.402, 5.548, 14.856], [1.201, 3.468, 14.856], [0.0, 1.387, 14.856], [2.402, 5.548, 14.856], [-1.201, 3.468, 14.856], [4.805, 1.387, 14.856], [3.604, 3.468, 14.856], [4.805, 0.0, 12.762], [3.604, 2.081, 12.762], [2.402, 0.0, 12.762], [2.402, 4.161, 12.762], [1.201, 2.081, 12.762], [0.0, 0.0, 12.762], [0.0, 4.161, 12.762], [6.006, 2.081, 12.762], [4.805, 4.161, 12.762], [0.0, 5.548, 10.773], [2.402, 1.387, 10.773], [-2.402, 5.548, 10.773], [1.201, 3.468, 10.773], [0.0, 1.387, 10.773], [2.402, 5.548, 10.773], [-1.201, 3.468, 10.773], [4.805, 1.387, 10.773], [3.604, 3.468, 10.773], [4.805, 0.0, 8.678], [3.604, 2.081, 8.678], [2.402, 0.0, 8.678], [2.402, 4.161, 8.678], [1.201, 2.081, 8.678], [0.0, 0.0, 8.678], [0.0, 4.161, 8.678], [6.006, 2.081, 8.678], [4.805, 4.161, 8.678], [0.0, 5.548, 6.721], [2.402, 1.387, 6.721], [-2.402, 5.548, 6.721], [1.201, 3.468, 6.721], [0.0, 1.387, 6.721], [2.402, 5.548, 6.721], [-1.201, 3.468, 6.721], [4.805, 1.387, 6.721], [3.604, 3.468, 6.721]]}}], "notes_on_the_results": {"notes": ["in the slab's own method the sheet's conduction edge lies at +0.02 eV from the Fermi level, so with 0.1 eV of smearing electrons enter that band and hold the Fermi level there; the electron barrier uses HSE06's edge with its spin–orbit shift, which lies at +0.26 eV from that one"]}, "run_times": ["starting structure from the learned potential PET-MAD, 2 runs (69 to 78 atoms): 38 to 44 s each on 16 vCPUs (Intel Xeon).", "r²SCAN+rVV10 relaxation in our DFT code, 2 runs (69 to 78 atoms): 2,848 to 3,111 s each on 60 vCPUs (Intel Xeon).", "r²SCAN+rVV10 single point in our DFT code, 2 runs (69 to 78 atoms): 1,835 to 3,851 s each on 60 vCPUs (Intel Xeon).", "r²SCAN+rVV10 single points on the whole and its two parts in our DFT code, 2 runs (69 to 78 atoms): 926 to 1,166 s each on 60 vCPUs (Intel Xeon)."]}